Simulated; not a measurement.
{"formula": "U3Co4Ge7", "space_group": "I4/mmm", "property": "electric field gradients and quadrupole couplings", "method": {"name": "r²SCAN", "program": "dft", "known_error": "In our tests on 74 crystals, none a known magnet or with a U, 83 quadrupole couplings lay typically 10% from the measured ones, but small ones can be far off, and in four salts with nearly degenerate d orbitals Fe's Mössbauer splittings were mostly 1.6 to 3 times too large."}, "notes": ["The gradients are for atoms at rest. Vzz is the tensor's principal value of largest size. A coupling is the size of eQVzz/h, for the isotope's tabulated quadrupole moment Q (Stone, IAEA, INDC(NDS)-0833, 2021). A site's number counts its element's sites in the structure's order.", "Spin–orbit coupling is left out, which can move the gradients at and beside U. In our tests it moved some heavy elements' by next to nothing, and Bi's in Bi₂Se₃ by over half.", "The gradients are those of the magnetic state, whose order, uneven filling of the orbitals or slight distortion can give a site a gradient or an asymmetry that the structure's symmetry forbids. Where it makes a site's atoms differ, the largest is given. An NQR line leaves out the hyperfine field of that order, which would split it.", "The remaining notes are on the crystal's structure and ground state.", "r²SCAN puts the magnetic metals Cr, Fe and Co too low in energy beside many of their compounds, so one that has been made can seem unstable, most of all where that element is among its competing phases.", "A partly filled 5f shell has several states in r²SCAN, and a calculation can end in one that is up to 0.1 eV per atom above the lowest, with another gap and another ranking of the magnetic orders. In our tests, r²SCAN's volumes for metals with moments on uranium ran from 4% too small to 7% too large.", "DFT can miss strong correlation in the 5f bands of uranium, so the real states at the Fermi level may be quite different.", "r²SCAN can give a metal moments that are too large, or that the real one lacks, and can choose the wrong order."], "caution": "Some of these results are doubtful; see the notes after them.", "values": {"sites": {"U1": {"Vzz_1e21_V_per_m2": null}, "U2": {"Vzz_1e21_V_per_m2": null}, "Co1": {"Vzz_1e21_V_per_m2": -3.71, "asymmetry": 0.0, "Vzz_axis": "along c", "isotope": "59Co", "quadrupole_coupling_size_MHz": 37.6, "highest_NQR_line_MHz": 8.07}, "Co2": {"Vzz_1e21_V_per_m2": -4.13, "asymmetry": 0.0, "Vzz_axis": "along c (towards a neighbouring Ge)", "isotope": "59Co", "quadrupole_coupling_size_MHz": 42.0, "highest_NQR_line_MHz": 8.99}, "Ge1": {"Vzz_1e21_V_per_m2": 16.3, "asymmetry": 0.0, "isotope": "73Ge", "quadrupole_coupling_size_MHz": 77.1, "highest_NQR_line_MHz": 12.9}, "Ge2": {"Vzz_1e21_V_per_m2": -0.21, "asymmetry": 0.0, "isotope": "73Ge", "quadrupole_coupling_size_MHz": 0.977, "highest_NQR_line_MHz": 0.163}, "Ge3": {"Vzz_1e21_V_per_m2": 17.7, "asymmetry": 0.25, "isotope": "73Ge", "quadrupole_coupling_size_MHz": 83.7, "highest_NQR_line_MHz": 13.9}}}, "structure": {"cell": {"a": 4.161, "c": 27.113}, "sites": [["U", "2a", 0, 0, 0], ["U", "4e", 0, 0, 0.3267], ["Co", "4d", 0, 0.5, 0.25], ["Co", "4e", 0, 0, 0.1171], ["Ge", "2b", 0, 0, 0.5], ["Ge", "4e", 0, 0, 0.2035], ["Ge", "8g", 0, 0.5, 0.0821]], "relaxed_in": "r²SCAN", "starting_structure": "a calculated one from the Materials Project"}, "ground_state": {"method": "r²SCAN", "program": "dft", "energy_above_hull_meV_per_atom": 21, "magnetic_order": "ferrimagnetic"}, "notes_on_the_results": {"notes": ["In 10²¹ V/m², Vzz comes out as −8.0 (asymmetry 0.00) at U1 and +6.02 (asymmetry 0.00) at U2. That isn't given as a value, since the f shell may be partly filled, and this calculation can't be relied on for which of its orbitals are filled.", "By Löwdin's projections, Co1's d orbitals hold 7.84 electrons, and dxy + dx²−y² − (dxz + dyz)/2 − dz² is −0.08, with z along the axis of Vzz; Co2's d orbitals hold 8.01 electrons, and dxy + dx²−y² − (dxz + dyz)/2 − dz² is −0.13, with z along the axis of Vzz. These counts move charge from anions to cations, so they compare only between sites with like neighbours, and to about 0.03 electron. A positive imbalance makes Vzz more positive, but uneven p orbitals, which aren't counted, often outweigh it.", "At Ge1, Ge2 and Ge3, a coarser mesh of k-points may change the gradient by up to a quarter, or by 0.04 × 10²¹ V/m² where it is small.", "The remaining notes are on the crystal's structure and ground state.", "The ground state's moments on uranium are the spins alone, without the orbital moments that spin–orbit coupling brings. The real moments on uranium, and their order, may be quite different, and in many such metals they vanish."]}, "run_times": {"this_property": ["r²SCAN single point with electric field gradients, 2 runs (14 atoms, spin-polarised): 61 s (400 k-points) and 1.8 min (1,125 k-points) on 16 vCPUs (AMD EPYC).", "r²SCAN single point (14 atoms, 400 k-points, spin-polarised): 75 s on 16 vCPUs (AMD EPYC).", "Together these used 64 vCPU-minutes."]}}